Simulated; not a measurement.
{"formula": "SbAsTeSe2", "space_group": "R3m", "property": "point defect", "of": {"defect": "As vacancy"}, "method": {"name": "HSE06 supercell at one k-point, with the atoms held where r²SCAN+rVV10 left them after a search in PBEsol, and corrected for its size", "program": "VASP 6.6.1, with our DFT code for the band gap and the permittivities, our DFT code for the step to the valence-band top, and pydefect 0.10.1 for the correction", "known_error": "This sort of defect wasn't checked systematically, but donors' levels deeper than 0.1 eV were 0.3 eV from measured ones on average, and anion vacancies' 0.5 eV. Any check of this hybrid's levels against measurement, here or in the notes, used r²SCAN's step from the supercell's highest filled level to the valence-band top. None was repeated with the hybrid's own step, which is used here. That step is calculated in our DFT code, and is taken to be the same in VASP."}, "notes": ["At a charge of −1 or above, the vacancy's holes can bond the anions around it in many ways. So further starting structures brought those anions together, or moved one towards the empty site. The most promising new structures, if any, were also relaxed in r²SCAN+rVV10, and count where it finds them clearly lower. A still lower one isn't ruled out.", "The remaining notes are on the crystal's structure and ground state.", "The ground state's two gaps alone don't show whether spin–orbit coupling has inverted the bands.", "Without spin–orbit coupling, a narrow gap in r²SCAN+rVV10 of a compound of Sb, Te, Hg or Tl can be too wide as well as too narrow.", "With spin–orbit coupling a gap in r²SCAN+rVV10 is usually too narrow, unless the bands are inverted, so it needn't be nearer the real one than the gap without."], "caution": "Some of these results are doubtful; see the notes after them.", "values": {"host_band_gap_eV": 0.48, "stable_charges": [1, -3], "further_charges_may_be_stable": true, "transition_levels": [{"charges": "+1/-3", "above_valence_band_eV": 0.06, "below_conduction_band_eV": 0.42}]}, "structure": {"cell": {"a": 3.994, "c": 29.117}, "sites": [["Sb", "3a", 0, 0, 0], ["As", "3a", 0, 0, 0.2115], ["Te", "3a", 0, 0, 0.8235], ["Se", "3a", 0, 0, 0.3875], ["Se", "3a", 0, 0, 0.6035]], "relaxed_in": "r²SCAN+rVV10", "starting_structure": "a calculated one, made by putting other elements into a structure from the Materials Project or the Crystallography Open Database and relaxing it with the learned potential PET-OMat"}, "ground_state": {"method": "r²SCAN+rVV10", "program": "our DFT code", "energy_above_hull_meV_per_atom": 6, "magnetic_order": "none"}, "notes_on_the_results": {"notes": ["Charges from +1 to −3 were calculated, in a supercell of 50 atoms whose images lie 10.6 Å apart. There, at one mean-value k-point, away from Γ, VASP relaxed 23 defect structures with PBEsol, and then, with r²SCAN+rVV10, the best at each charge that the defect held. A relaxation stops, often at its first step in the second functional, once it is predicted to gain under 4 meV more in the first or 8 meV in the second, and that gain is counted. One that runs out of steps may have up to 50 meV left. The size correction (after Kumagai and Oba) uses a static permittivity of 20 to over 200 by axis, from our DFT code's perturbation theory with r²SCAN. That functional gives this crystal a direct gap of only 0.30 eV, so the permittivity is a rough one, from a coarse k-mesh that avoids the points of high symmetry.", "VASP then ran HSE06 on three of the defect's structures and on the perfect cell, with the atoms held. Those are the states that were stable in r²SCAN or might become so, and the hybrid hasn't tested any other charge. The valence-band top is the perfect cell's highest level, moved by HSE06's own step from its k-point to the true top, and the gap of 0.5 eV is HSE06's by our DFT code. These values leave out spin–orbit coupling, which narrows the ground state's gap by 0.13 eV. The step from the perfect cell's highest filled level to the valence-band top is 0.22 eV, by two HSE06 runs in our DFT code on r²SCAN+rVV10's structures: the perfect supercell at its one k-point, and the crystal's own cell on a k-mesh. Having only one k-point shifts that level, usually downwards through the exact exchange, and counting the step from it cancels that error.", "A hybrid can put a charge's structures and spins in another order than r²SCAN+rVV10 does, and tends to favour bonds between anions. So any other one that r²SCAN+rVV10 had relaxed was to be repeated too, if by r²SCAN+rVV10's differences of energy it would come within 0.2 eV of being stable in HSE06, within 0.5 eV at a charge that HSE06 hadn't yet run, or within 0.8 eV where it has more such bonds than r²SCAN+rVV10's choice. That added one run, at a charge of +1, but that changes none of the stable states.", "As the Fermi level rises through the gap, the defect's charge goes from +1 to −3. (+1/−3) lies 0.06 eV above the valence-band top and 0.42 eV below the conduction-band bottom. It takes more than one electron at once (negative U), and there the charge 0 lies 0.17 eV higher by a hydrogen-like estimate, −1 lies 0.11 eV higher by a hydrogen-like estimate and −2 lies 0.05 eV higher by a hydrogen-like estimate.", "Counting from the valence-band top, the study from r²SCAN+rVV10's energies, in the same gap, has (0/−1) shallow, under 0.01 eV from the valence-band top by a hydrogen-like model; (−1/−2) shallow, under 0.01 eV from the valence-band top by a hydrogen-like model; (−2/−3) shallow, under 0.01 eV from the valence-band top by a hydrogen-like model.", "At a charge of −3, its 3 nearest Te (at first 2.80 Å away) move about 0.05 Å inwards, and its 3 nearest Se (at first 2.87 Å away) move about 0.05 Å outwards. At a charge of +1, one Te atom nearby moves 2.4 Å, into the empty site, and then has 2 Te at 2.83 Å and 3 Se at 3.11 to 3.42 Å.", "In HSE06 some of the charge is in a band at a charge of −2, so that state is left out.", "At a charge of +1 it has in effect become Te on As's site beside a vacancy of Te. No barrier to that change was calculated, so a plain vacancy may persist, with other levels. Only the nearest neighbours are listed, so longer bonds may be left out.", "A charge of 0, −1 or −2 came out stable in r²SCAN, and here its energy is only an estimate, so the level that skips it may be false.", "The level (+1/−3) lies so near the valence-band top that the charge +1 may not be stable."]}, "run_times": {"this_property": ["Our DFT code, r²SCAN single point, 2 runs (5 atoms): 6 s (100 k-points) and 8 s (392 k-points) on 4 vCPUs (AMD EPYC).", "Our DFT code, r²SCAN single point with band energies, 3 runs (5 atoms, 200 k-points): from 6 s (bands at 3 k-points) to 18 s (bands at 104 k-points) on 4 vCPUs (AMD EPYC), summing to 32 s.", "Our DFT code, HSE06 single point with band energies (5 atoms, 121 k-points, bands at 6 k-points): 71 s on 16 vCPUs (Intel Xeon).", "Our DFT code, r²SCAN single point with band energies (5 atoms, 169 k-points, bands at 4 k-points): 5 s on 4 vCPUs (AMD EPYC 9R45).", "Our DFT code, r²SCAN DFPT permittivity and Born charges with their ground state (5 atoms, 100 k-points): 3.9 min on 4 vCPUs (AMD EPYC 9R45).", "Our DFT code, r²SCAN DFPT Γ-point phonons with their ground state (5 atoms, 100 k-points): 17 min on 4 vCPUs (Intel Xeon Platinum 8375C).", "pydefect, finite-size charge corrections, 31 runs: 2 to 4 s each on 4 vCPUs, summing to 90 s.", "Our DFT code, HSE06 single point of the perfect supercell for the step to the valence-band top (50 atoms, 1 k-point): 15 s on 16 vCPUs (Intel Xeon).", "Our DFT code, HSE06 single point with band edges for the step to the valence-band top (5 atoms, 147 k-points): 10 s on 16 vCPUs (Intel Xeon).", "Its runs, timed or not, include those on the perfect crystal, and the semilocal search for the defect's structures."]}}